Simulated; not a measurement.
{"formula": "Zn5Te4Se", "space_group": "P3m1", "property": "phonon spectrum", "method": {"name": "harmonic phonons by finite displacements in r²SCAN+rVV10", "program": "The DFT code for the forces and phonopy 4.13 for the dynamical matrices, with our own scripts for the force constants, their interpolation and the sums", "known_error": "In our tests of r²SCAN on insulators without moments, the highest optical frequency at Γ, without any longitudinal shift, was typically 1.3% from the measured one (91 crystals) and the entropy at 298 K 1.2% (62), with nine in ten within about 6 and 4%, but one soft polar mode was 30% too low. Those tests had phonopy's usual interpolation, and not this one, which hasn't been tested against measurement. It's least sure for the softest sound waves, which it can make too stiff or too soft, and so for the displacements, above all in layers, chains or molecules."}, "notes": ["The force constants are from frozen waves at 4 distinct wavevectors, on a superlattice that is at least 8 Å across.", "The LO–TO splitting is from Born charges and ε∞ found by perturbation theory with r²SCAN.", "The optical frequencies at Γ are without the shift of the longitudinal modes.", "On a superlattice under 10 Å across the displacements may be off by 5% or more, since it has few of the long waves on which they rest.", "The sums over the modes are given whether or not the crystal survives to each temperature, and leave out anharmonicity and thermal expansion.", "An instability between the calculated wavevectors could be missed, as could a weak one to a uniform strain.", "The Debye temperature is that of a Debye spectrum with the same mean frequency, and can lie far from the usual one, which rests on the sound waves.", "The values leave out spin–orbit coupling.", "The remaining notes are on the crystal's structure and ground state.", "Without spin–orbit coupling, a narrow gap in r²SCAN+rVV10 of a compound of Sb, Te, Hg or Tl can be too wide as well as too narrow.", "With spin–orbit coupling a gap in r²SCAN+rVV10 is usually too narrow, so it needn't be nearer the real one than the gap without."], "caution": "The crystal's structure or ground state is in some doubt; see the notes after the results.", "values": {"has_imaginary_modes": false, "highest_frequency_cm-1": 232, "optical_frequencies_at_gamma_cm-1": [18, 18, 18, 18, 31, 31, 31, 31, 38, 38, 39, 39, 40, 40, 41, 42, 44, 44, 46, 46, 78, 81, 110, 115, 136, 136, 147, 166, 166, 166, 166, 180, 182, 182, 183, 183, 184, 184, 184, 184, 185, 185, 186, 186, 186, 187, 187, 188, 188, 189, 195, 197, 200, 206, 209, 226, 231], "highest_longitudinal_frequency_at_gamma_cm-1": 232, "frequencies_at_zone_boundary_cm-1": {"A": [9, 9, 9, 9, 21, 21, 25, 25, 25, 25, 35, 35, 36, 36, 39, 39, 40, 40, 44, 44, 46, 46, 61, 62, 95, 100, 124, 128, 141, 146, 166, 166, 166, 166, 182, 182, 183, 183, 184, 184, 184, 184, 184, 185, 185, 186, 186, 187, 187, 188, 188, 188, 194, 195, 201, 205, 209, 212, 231, 232], "M": [41, 44, 46, 49, 50, 52, 52, 52, 52, 52, 58, 59, 62, 62, 65, 66, 68, 70, 72, 78, 122, 129, 133, 140, 140, 140, 141, 146, 153, 156, 162, 163, 166, 166, 175, 177, 179, 182, 183, 183, 184, 184, 184, 184, 185, 185, 186, 186, 186, 187, 188, 189, 189, 190, 190, 191, 192, 192, 211, 212], "L": [41, 43, 47, 48, 51, 52, 52, 52, 52, 53, 56, 57, 63, 65, 65, 66, 67, 68, 73, 78, 123, 128, 136, 138, 140, 140, 142, 146, 153, 156, 162, 163, 166, 166, 175, 177, 180, 181, 183, 183, 184, 184, 184, 184, 185, 185, 186, 186, 186, 187, 188, 189, 189, 190, 190, 191, 192, 192, 211, 212]}, "dispersion_cm-1": {"(ζ, 0, 0)": {"ζ = 0": [0, 0, 0, 18, 18, 18, 18, 31, 31, 31, 31, 38, 38, 39, 39, 40, 40, 41, 42, 44, 44, 46, 46, 78, 81, 110, 115, 136, 136, 147, 166, 166, 166, 169, 180, 182, 182, 183, 183, 184, 184, 184, 185, 185, 185, 186, 186, 186, 187, 187, 188, 189, 195, 197, 201, 206, 209, 213, 226, 231], "ζ = 1/4*": [32, 36, 37, 40, 41, 43, 44, 44, 47, 48, 49, 52, 52, 58, 59, 67, 69, 76, 78, 78, 86, 91, 94, 104, 106, 117, 121, 132, 133, 142, 164, 164, 169, 173, 176, 178, 180, 183, 183, 184, 184, 184, 185, 185, 185, 186, 186, 187, 187, 188, 189, 190, 192, 196, 198, 201, 203, 204, 213, 217], "ζ = 1/2": [41, 44, 46, 49, 50, 52, 52, 52, 52, 52, 58, 59, 62, 62, 65, 66, 68, 70, 72, 78, 122, 129, 133, 140, 140, 140, 141, 146, 153, 156, 162, 163, 166, 166, 175, 177, 179, 182, 183, 183, 184, 184, 184, 184, 185, 185, 186, 186, 186, 187, 188, 189, 189, 190, 190, 191, 192, 192, 211, 212]}, "(ζ, ζ, 0)": {"ζ = 0": [0, 0, 0, 18, 18, 18, 18, 31, 31, 31, 31, 38, 38, 39, 39, 40, 40, 41, 42, 44, 44, 46, 46, 78, 81, 110, 115, 136, 136, 147, 166, 166, 166, 169, 180, 182, 182, 183, 183, 184, 184, 184, 185, 185, 185, 186, 186, 186, 187, 187, 188, 189, 195, 197, 201, 206, 209, 213, 226, 231], "ζ = 1/3*": [46, 46, 50, 51, 60, 61, 61, 62, 69, 70, 77, 80, 81, 84, 84, 85, 86, 86, 106, 108, 125, 126, 130, 130, 131, 134, 136, 136, 144, 152, 156, 159, 170, 170, 171, 171, 171, 172, 172, 172, 173, 173, 176, 177, 186, 186, 187, 187, 188, 188, 190, 191, 192, 194, 194, 196, 197, 198, 209, 210], "ζ = 1/2": [41, 44, 46, 49, 50, 52, 52, 52, 52, 52, 58, 59, 62, 62, 65, 66, 68, 70, 72, 78, 122, 129, 133, 140, 140, 140, 141, 146, 153, 156, 162, 163, 166, 166, 175, 177, 179, 182, 183, 183, 184, 184, 184, 184, 185, 185, 186, 186, 186, 187, 188, 189, 189, 190, 190, 191, 192, 192, 211, 212]}, "(0, 0, ζ)": {"ζ = 0": [0, 0, 0, 18, 18, 18, 18, 31, 31, 31, 31, 38, 38, 39, 39, 40, 40, 41, 42, 44, 44, 46, 46, 78, 81, 110, 115, 136, 136, 147, 166, 166, 166, 166, 182, 182, 183, 183, 184, 184, 184, 184, 184, 185, 185, 186, 186, 187, 187, 188, 188, 189, 192, 196, 200, 206, 209, 212, 231, 232], "ζ = 1/4*": [5, 5, 11, 13, 13, 21, 21, 28, 28, 31, 33, 33, 37, 37, 39, 39, 40, 40, 44, 44, 46, 46, 52, 71, 89, 105, 120, 132, 140, 147, 166, 166, 166, 166, 182, 182, 183, 183, 184, 184, 184, 184, 184, 185, 185, 186, 186, 187, 187, 188, 188, 188, 193, 196, 201, 206, 209, 212, 231, 232], "ζ = 1/2": [9, 9, 9, 9, 21, 21, 25, 25, 25, 25, 35, 35, 36, 36, 39, 39, 40, 40, 44, 44, 46, 46, 61, 62, 95, 100, 124, 128, 141, 146, 166, 166, 166, 166, 182, 182, 183, 183, 184, 184, 184, 184, 184, 185, 185, 186, 186, 187, 187, 188, 188, 188, 194, 195, 201, 205, 209, 212, 231, 232]}}, "density_of_states": {"bin_width_cm-1": 20, "percent_of_modes": [0, 3, 16, 12, 4, 3, 8, 3, 13, 32, 5, 0]}, "mean_frequency_cm-1": 133, "mean_frequency_by_element_cm-1": {"Zn": 142, "Te": 118, "Se": 143}, "debye_temperature_of_the_mean_frequency_K": 254, "widest_gap_cm-1": 0, "zero_point_energy_meV_per_atom": 24.7, "vibrational_free_energy_meV_per_atom": {"50 K": 24, "100 K": 18, "200 K": -7, "298 K": -43, "600 K": -198, "1000 K": -463}, "vibrational_entropy_J_per_K_mol_atoms": {"50 K": 6.4, "100 K": 16.2, "200 K": 30.6, "298 K": 40.0, "600 K": 57.1, "1000 K": 69.7}, "isochoric_heat_capacity_J_per_K_mol_atoms": {"50 K": 10.0, "100 K": 18.1, "200 K": 22.8, "298 K": 24.0, "600 K": 24.7, "1000 K": 24.9}, "isochoric_specific_heat_at_298_K_J_per_g_K": 0.261, "mean_on_site_force_constant_N_per_m": {"Zn": 91, "Te": 131, "Se": 109}, "rms_displacement_along_one_axis_at_298_K_Å": {"Zn": 0.123, "Te": 0.108, "Se": 0.103}, "rms_displacement_along_one_axis_at_0_K_Å": {"Zn": 0.05, "Te": 0.04, "Se": 0.043}, "rms_displacement_by_axis_at_298_K_Å": {"Zn": {"c": 0.121, "perpendicular to c": 0.125}, "Te": {"c": 0.103, "perpendicular to c": 0.11}, "Se": {"c": 0.1, "perpendicular to c": 0.104}}}, "structure": {"cell": {"a": 4.231, "c": 34.802}, "sites": [["Zn", "1a", 0, 0, 0], ["Zn", "1a", 0, 0, 0.193], ["Zn", "1a", 0, 0, 0.3863], ["Zn", "1a", 0, 0, 0.5911], ["Zn", "1a", 0, 0, 0.7955], ["Zn", "1b", "1/3", "2/3", 0.1024], ["Zn", "1b", "1/3", "2/3", 0.2957], ["Zn", "1b", "1/3", "2/3", 0.4888], ["Zn", "1b", "1/3", "2/3", 0.6933], ["Zn", "1b", "1/3", "2/3", 0.8978], ["Te", "1a", 0, 0, 0.0756], ["Te", "1a", 0, 0, 0.2689], ["Te", "1a", 0, 0, 0.4622], ["Te", "1a", 0, 0, 0.6666], ["Te", "1a", 0, 0, 0.8711], ["Te", "1b", "1/3", "2/3", 0.5644], ["Te", "1b", "1/3", "2/3", 0.7689], ["Te", "1b", "1/3", "2/3", 0.9733], ["Se", "1b", "1/3", "2/3", 0.1728], ["Se", "1b", "1/3", "2/3", 0.3661]], "relaxed_in": "r²SCAN+rVV10", "starting_structure": "a calculated one from the Alexandria database"}, "ground_state": {"method": "r²SCAN+rVV10", "program": "dft", "energy_above_hull_meV_per_atom": 23, "magnetic_order": "none"}, "notes_on_the_results": {"notes": ["For the interpolation, each force constant, apart from the dipoles' part, which is summed by Ewald's method, is shared among its pair's periodic images, with weights that fall as the seventh power of their distance, and the shares are then adjusted to meet Born and Huang's conditions of rotational invariance and zero stress. That leaves the modes at the superlattice's own wavevectors as they were calculated.", "The zone's boundary is listed only where a wave doubles the cell. The softest mode there has 64% of its kinetic energy on Te and 34% on Zn, and moves the atoms mostly perpendicular to c.", "The spectrum has no gap wider than 6 cm⁻¹.", "The dispersion's lines are in the reciprocal axes of the conventional cell, and run from Γ up to the wave that doubles the primitive cell. A point with * is interpolated, which is least sure for the lowest branches, and can make a real mode imaginary, or an imaginary one real. At ζ = 0 the longitudinal modes have their shift for that direction. On a superlattice under 10 Å across, a low mode with * can be off by half or more, as one was in our test of HfVGe.", "The remaining notes are on the crystal's structure and ground state.", "The ground state's band edges weren't searched for again with spin–orbit coupling, so its gap with that may be too wide."]}, "run_times": {"this_property": ["r²SCAN+rVV10 single point, 141 runs: from 30 s (20 atoms, 128 k-points) to 3.2 min (40 atoms, 64 k-points) on 16 vCPUs, summing to 4.2 h.", "r²SCAN DFPT permittivity and Born charges with their ground state (20 atoms, 64 k-points, 242-point k-mesh for the density and further k-points of its own for the field's response): 10 s on one H100 GPU.", "phonopy, phonon spectrum and thermal properties from given force constants (20 atoms): 10 s on 4 vCPUs (Intel Xeon).", "phonopy, phonon spectrum and thermal properties from given force constants (20 atoms): 47 s on 1 vCPU (Intel Xeon).", "phonopy, phonon density of states from given force constants (20 atoms): 14 s on 1 vCPU (Intel Xeon).", "phonopy, phonon dispersion from given force constants (20 atoms): 1 s on 1 vCPU (Intel Xeon).", "Together these used 68 vCPU-hours and 10 s of an H100."]}}